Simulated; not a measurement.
{"formula": "Ni2ZnAs", "space_group": "P2_1/c", "property": "plasma frequency and Fermi velocity", "method": {"name": "r²SCAN", "program": "The DFT code and BoltzTraP2 26.3.1", "known_error": "In our tests on 28 metals, its plasma frequencies missed the measured ones by 13% in the median and were mostly too high, most of all in the magnets Fe and FeSn, at 1.7 and 2.6 times the measured."}, "notes": ["BoltzTraP2 interpolated the bands from 2032 irreducible k-points. The sums over the Fermi surface are at 300 K, without spin–orbit coupling. The plasma frequency is Drude's, unscreened. All electrons are taken to have one mean free path λ, which isn't calculated. Correlations that make electrons heavier are left out."], "structure": {"cell": {"a": 6.758, "b": 5.79, "c": 5.421, "beta": 91.1}, "sites": [["Ni", "4e", 0.0866, 0.1957, 0.4898], ["Ni", "4e", 0.3477, 0.6749, 0.0057], ["Zn", "4e", 0.3817, 0.1203, 0.1951], ["As", "4e", 0.1472, 0.5584, 0.316]], "relaxed_in": "r²SCAN", "starting_structure": "a calculated one from the Alexandria database"}, "values": {"plasma_frequency_eV": 3.0, "rms_fermi_velocity_1e5_m_per_s": 3.34, "resistivity_times_mean_free_path_1e-16_ohm_m2": 19.9, "lowest_plasma_frequency_eV": 2.69, "highest_plasma_frequency_eV": 3.21, "resistivity_times_mean_free_path_along_best_axis_1e-16_ohm_m2": 17.4, "resistivity_times_mean_free_path_along_worst_axis_1e-16_ohm_m2": 23.8}, "ground_state": {"method": "r²SCAN", "program": "dft", "energy_above_hull_meV_per_atom": 76, "magnetic_order": "none"}, "notes_on_the_results": {"notes": ["The plasma frequency is 3.21 eV at 12° from [10−1], 3.06 along [101] and 2.69 along b, with a root mean square of 3.00. On their own k-mesh, these sums have 0.41 states per eV and atom at the Fermi level.", "The resistivity times λ is 17.4 × 10⁻¹⁶ Ω m² at 2° from [10−1], 19.5 at 11° from [101] and 23.8 along b, with a harmonic mean of 19.9."]}, "run_times": {"this_property": ["r²SCAN single point with band energies, 9 runs (16 atoms, 240 k-points): from 14 s (bands at 109 k-points) to 83 s (bands at 320 k-points) on 16 vCPUs (Intel Xeon), summing to 8.6 min.", "BoltzTraP2, band interpolation and Boltzmann transport, 4 runs (16 atoms, 7 bands): from 4 s (279 irreducible k-points) to 21 s (2,032 irreducible k-points) on 4 vCPUs (AMD EPYC), summing to 35 s.", "Together these used 2.3 vCPU-hours."]}}